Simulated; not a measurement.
{"formula": "Ga2SiSe", "space_group": "I-42d", "property": "point defect", "of": {"defect": "N on Se's site"}, "method": {"name": "HSE06 supercell at one k-point, with the atoms held where r²SCAN left them after a search in PBEsol, and corrected for its size", "program": "VASP 6.6.1, with our DFT code for the band gap and the permittivities, and pydefect 0.10.1 for the correction"}, "notes": ["Charges from +1 to −1 were calculated, in a supercell of 48 atoms whose images lie 10.7 Å apart. There, at one mean-value k-point, away from Γ, VASP relaxed ten defect structures with PBEsol, and then, with r²SCAN, the best at each charge that the defect held. A relaxation stops, often at its first step in the second functional, once it is predicted to gain under 4 meV more in the first or 8 meV in the second, and that gain is counted. One that runs out of steps may have up to 50 meV left. The size correction (after Kumagai and Oba) uses a static permittivity of 14.1 to 14.6 by axis.", "Only the nearest neighbours are listed, so longer bonds may be left out.", "A shallow level's depth isn't the hybrid's own, since the model takes its mass and permittivity from the study in r²SCAN.", "The remaining notes are on the crystal's structure and ground state.", "The gap in r²SCAN is typically 20 to 30% too narrow, by our tests."], "caution": "Some of these results are doubtful; see the notes after them.", "values": {"host_band_gap_eV": 1.75, "stable_charges": [0, -1], "transition_levels": [{"charges": "0/-1", "above_valence_band_eV": 0.03, "below_conduction_band_eV": 1.72, "kind": "shallow acceptor"}]}, "structure": {"cell": {"a": 5.679, "c": 11.481}, "sites": [["Ga", "8d", 0.2233, 0.25, 0.125], ["Si", "4a", 0, 0, 0], ["Se", "4b", 0, 0, 0.5]], "relaxed_in": "r²SCAN", "starting_structure": "a calculated one from the Alexandria database"}, "ground_state": {"method": "r²SCAN", "program": "our DFT code", "energy_above_hull_meV_per_atom": 37, "magnetic_order": "none"}, "notes_on_the_results": {"notes": ["VASP then ran HSE06 on two of the defect's structures and on the perfect cell, with the atoms held. Those are the states that were stable in r²SCAN or might become so, and the hybrid hasn't tested any other charge. The valence-band top is the perfect cell's highest level, moved by r²SCAN's step from its k-point to the true top, and the gap of 1.8 eV is HSE06's by our DFT code.", "As the Fermi level rises through the gap, the defect's charge goes from 0 to −1. (0/−1) is shallow: no deeper state of its hole was found, and a hydrogen-like model with a calculated band mass of 0.49 free-electron masses binds it by roughly 0.033 eV. No positive state was found to be stable in the gap.", "Counting from the valence-band top, the study from r²SCAN's energies, in the same gap, has (0/−1) shallow, about 0.033 eV from the valence-band top by a hydrogen-like model.", "At a charge of −1, it has 4 Ga at 2.07 Å, where Se had 4 Ga at 2.56 Å.", "In HSE06 some of the charge is in a band at a charge of 0, so that state is left out.", "These further numbers aren't settled. A state at a charge of 0 isn't counted, since some of the charge is in a band. If it is counted, then by HSE06's own states, at 0 and −1, (0/−1) lies 0.13 eV above the valence-band top. The energy of so spread a hole depends on the cell. At its one k-point, the perfect crystal's highest filled level lies 0.18 eV below the valence-band top, and the hole gains up to 0.12 eV by exchange with itself."], "on_the_method": {"known_error": "Only two deep acceptors' levels were checked, which were 0.06 and 0.13 eV deeper than measured."}}, "run_times": {"this_property": ["Our DFT code, r²SCAN single point (8 atoms, 75 k-points): 6 s on 4 vCPUs (AMD EPYC).", "Our DFT code, HSE06 single point with band energies (8 atoms, 75 k-points, bands at 2 k-points): 37 s on 16 vCPUs (AMD EPYC).", "Our DFT code, r²SCAN single point with band energies (8 atoms, 5×5×5 k-mesh, bands at 4 k-points): 9 s on 4 vCPUs (AMD EPYC).", "Our DFT code, r²SCAN DFPT Γ-point phonons, permittivity and Born charges with their ground state (8 atoms, 147 k-points, further k-points of its own for the field's response): 42 s on 16 vCPUs (AMD EPYC).", "pydefect, finite-size charge corrections, 10 runs: 2 to 3 s each on 4 vCPUs (AMD EPYC), summing to 21 s.", "Its runs, timed or not, include those on the perfect crystal, and the semilocal search for the defect's structures."]}}